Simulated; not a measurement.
{"formula": "CuMoF6", "space_group": "P-1", "property": "refractive index and optical absorption", "method": {"name": "r²SCAN+U by independent particles, moved to HSE06's gap, without excitons, local fields, phonons or spin–orbit coupling", "program": "dft", "known_error": "We have no test on magnets, and in our tests on 54 other crystals with direct gaps over 1.2 eV, it missed the refractive index measured below the gap by 3% on average."}, "notes": ["The onsets share the error of HSE06's gap. In our tests on 44 magnetic insulators of 3d metals, HSE06 missed the measured gap, mostly an edge of absorption, by 0.7 eV on average, and was usually too wide.", "Coordinates of k are in the reciprocal axes of the conventional cell.", "The remaining notes are on the crystal's structure and ground state.", "The gap in r²SCAN+U may be too narrow, but a U on Mo or W can also open a gap in a crystal that is really a metal.", "r²SCAN+U can choose the wrong magnetic order, or give one to a crystal that really has none."], "caution": "Some of these results are doubtful; see the notes after them.", "structure": {"cell": {"a": 4.938, "b": 5.077, "c": 5.443, "alpha": 62.46, "beta": 88.78, "gamma": 61.71}, "sites": [["Cu", "1a", 0, 0, 0], ["Mo", "1f", 0.5, 0, 0.5], ["F", "2i", 0.1234, 0.1226, 0.2601], ["F", "2i", 0.2404, 0.1438, 0.7559], ["F", "2i", 0.4114, 0.4668, 0.2615]], "relaxed_in": "r²SCAN+U (U = 2.7 eV on Mo)", "starting_structure": "a calculated one from the Materials Project"}, "values": {"refractive_index_at_long_wavelengths": 1.75, "electronic_permittivity": 3.08, "refractive_index_at_589_nm": 1.99, "refractive_index_at_589_nm_by_polarisation": {"nearly perpendicular to the ac plane": 1.78, "at 40° from a": 1.92, "at 41° from c": 2.25}, "birefringence_at_long_wavelengths": 0.136, "birefringence_at_589_nm": 0.465, "abbe_number": null, "onset_of_direct_absorption_at_1_per_μm_eV": 2.25, "onset_above_band_gap_eV": 0.07, "onset_of_direct_absorption_at_10_per_μm_eV": 2.39, "direct_absorption_at_589_nm_per_μm": 0, "efficiency_of_an_ideal_solar_cell_0.5_μm_thick_by_direct_absorption_percent": 16.7}, "ground_state": {"method": "r²SCAN+U", "program": "dft", "energy_above_hull_meV_per_atom": 0, "magnetic_order": "ferrimagnetic"}, "notes_on_the_results": {"notes": ["Every transition is moved up by 1.26 eV, which makes the least direct gap 2.25 eV, as in HSE06. The band gap in HSE06 is 2.18 eV, and without phonons nothing is absorbed between the two.", "The transition across r²SCAN+U's least direct gap, at a point near k = (0.32, 0.44, 0.66), is weak: its Kane energy 2|p|²/m is 0.05 eV, as a mean over polarisations. No transition at that point up to 3.0 eV higher has a mean Kane energy of 1 eV.", "Some polarisation reaches 1 per μm at 2.25 eV, and at 2.40 eV all of them do, a spread of 0.15 eV.", "Up to 9 eV, the mean ε₂, smoothed, has 7 peaks, of which the lowest in energy and the most prominent are 2.4 at 2.8 eV, 2.2 at 6.9 eV, 1.8 at 7.9 eV and 2.5 at 8.7 eV.", "The mean index rises by 0.0146 from 656 to 486 nm, for an Abbe number of 68.0, which doesn't count, since the crystal absorbs at or near those wavelengths.", "Sunlight (AM1.5G) offers 11.0 mA/cm² above the band gap of 2.18 eV, of which a film 500 nm thick on a mirror, with no reflection at its front, absorbs 9.7. With only the radiative loss of a perfect absorber with that gap, a film's efficiency would be 16.7%. That is as uncertain as the absorption near the edge.", "The shift exceeds the gap that it corrects, so the strength of the absorption near the edge is uncertain. Where that absorption is strong, the index is uncertain too, even at long wavelengths. In a magnet one shift for all transitions is crude, and those within an ion's own shell, which colour many such crystals, are missing."]}, "run_times": {"this_property": ["HSE06 single point with band energies (8 atoms, 80 k-points, bands at 4 k-points, spin-polarised): 2.2 min on 16 vCPUs (AMD EPYC).", "r²SCAN+U single point with independent-particle optics, 2 runs (8 atoms, 384 k-points, spin-polarised): 29 s (1 k-point for the optics, 16 empty bands) and 3.2 min (29 empty bands) on 16 vCPUs (AMD EPYC).", "Together these used 94 vCPU-minutes."]}}